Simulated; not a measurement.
{"formula": "Ba2CoRuO6", "space_group": "Cm", "property": "effective masses", "method": {"name": "r²SCAN+U without spin–orbit coupling or phonons, as the bare bands' conductivity masses, averaged over each edge's carriers at 300 K", "program": "The DFT code and BoltzTraP2 26.3.1"}, "notes": ["A carrier's mass is the harmonic mean over directions.", "The distance to the next band is the least at one k-point, among the states within 0.1 eV of the edge.", "A density-of-states mass is that of one band with both spins which would hold as many carriers.", "The moments are held in their order, which a real crystal may have lost at 300 K. Another order, even of nearly the same energy, can halve or double a heavy mass.", "Values are capped at 50 mₑ. A heavier mass is only rough, and the interpolation's noise can make it far too light.", "These masses can depend strongly on the U, and with the same U two codes differed by a quarter in one of our tests. Real carriers in such a crystal may hop as small polarons, which are left out.", "Coordinates of k are in the reciprocal axes of the conventional cell.", "The remaining notes are on the crystal's structure and ground state.", "r²SCAN+U can choose the wrong magnetic order, or give one to a crystal that really has none.", "With a U, an order of the d orbitals can distort a crystal far more than it really does."], "caution": "Some of these results are doubtful; see the notes after them.", "structure": {"cell": {"a": 9.871, "b": 5.76, "c": 14.073, "beta": 90.68}, "sites": [["Ba", "2a", 0, 0, 0], ["Ba", "2a", 0.0018, 0, 0.6691], ["Ba", "2a", 0.3253, 0, 0.1779], ["Ba", "2a", 0.3289, 0, 0.4924], ["Ba", "2a", 0.6585, 0, 0.3303], ["Ba", "2a", 0.6706, 0, 0.8342], ["Co", "2a", 0.6616, 0, 0.0933], ["Co", "2a", 0.6656, 0, 0.5806], ["Co", "2a", 0.9942, 0, 0.2367], ["Ru", "2a", 0.3366, 0, 0.7379], ["Ru", "2a", 0.3368, 0, 0.932], ["Ru", "2a", 0.995, 0, 0.423], ["O", "2a", 0.1425, 0, 0.3277], ["O", "2a", 0.1868, 0, 0.8346], ["O", "2a", 0.4989, 0, 0.6666], ["O", "2a", 0.5068, 0, 0.0023], ["O", "2a", 0.8193, 0, 0.1618], ["O", "2a", 0.8326, 0, 0.4956], ["O", "4b", 0.0687, 0.2398, 0.1652], ["O", "4b", 0.0773, 0.2416, 0.4972], ["O", "4b", 0.2529, 0.2432, 0], ["O", "4b", 0.254, 0.2412, 0.665], ["O", "4b", 0.4126, 0.2246, 0.8352], ["O", "4b", 0.4187, 0.2807, 0.3264]], "relaxed_in": "r²SCAN+U (U = 2.3 eV on Co)", "starting_structure": "a calculated one from the Materials Project"}, "values": {"electron_mass_mₑ": 2.7, "electron_masses_by_direction_mₑ": {"along a": 1.4, "along b": 2.5, "along c": "over 50"}, "electron_density_of_states_mass_mₑ": 2.0, "effective_density_of_conduction_states_at_300_K_per_cm3": 7.1e+19, "conduction_bottom_at": "zone-boundary point k = (1, 0, −0.5)", "distance_to_the_next_conduction_band_of_its_spin_eV": 0.32, "distance_to_the_conduction_bottom_of_the_other_spin_eV": 0.17, "hole_mass_mₑ": 8.3, "hole_masses_by_direction_mₑ": {"along a": 4.4, "along b": 8.0, "along c": "over 50"}, "hole_density_of_states_mass_mₑ": 7.9, "effective_density_of_valence_states_at_300_K_per_cm3": 5.5e+20, "valence_top_at": "zone-boundary point k = (1, 0, −0.5)", "distance_to_the_next_valence_band_of_its_spin_eV": 0.02, "distance_to_the_valence_top_of_the_other_spin_eV": 0.23}, "ground_state": {"method": "r²SCAN+U", "program": "dft", "energy_above_hull_meV_per_atom": 26, "magnetic_order": "ferrimagnetic", "kind_of_order_is_decided_in_this_method": false}, "notes_on_the_results": {"notes": ["Electrons, whose edge lies at the zone-boundary point k = (1, 0, −0.5): 1.42 mₑ along a, 2.51 along b and 300 along c, with a harmonic mean of 2.71. Their density-of-states mass, that of one band with both spins which would hold as many carriers as all their valleys do, is 2.00 mₑ. At the edge's own wavevector, the next band of its spin lies 0.49 eV higher. Among the states within 0.1 eV of the edge, that vertical distance falls to about 0.32 eV. The other spin's edge lies about 0.17 eV higher.", "Holes, whose edge lies at the zone-boundary point k = (1, 0, −0.5): 4.36 mₑ along a, 7.97 along b and 140 along c, with a harmonic mean of 8.28. Their density-of-states mass, that of one band with both spins which would hold as many carriers as all their valleys do, is 7.88 mₑ. At the edge's own wavevector, the next band of its spin lies 0.06 eV lower. Among the states within 0.1 eV of the edge, that vertical distance falls to about 0.02 eV. The other spin's edge lies about 0.23 eV lower.", "HSE06 puts the conduction bottom at Γ, so the electrons' masses may differ from these.", "HSE06 puts the valence top in the other spin, so the holes' masses may differ from these.", "The gap of these bands, 0.69 eV, is well under HSE06's, 1.63, but HSE06 can overstate the gaps of such compounds, so either may be the nearer.", "The remaining notes are on the crystal's structure and ground state.", "The crystal's relaxation began in space group P3m1 with 30 atoms in the primitive cell, and didn't keep that symmetry.", "The crystal lies 26 meV per atom above another structure of this formula, one from our own calculations in space group C2/m.", "The magnetic order is undecided, since the lowest states are too close to rank with confidence.", "The crystal has moments on Ru, which has no U, and in our tests on such compounds the gap in r²SCAN+U was typically a third of HSE06's.", "The ground state leaves out spin–orbit coupling, which is strong on Ru, and can change or remove the moments, and with them the order and any gap."], "on_the_method": {"known_error": "We have no test on magnets or on bands as narrow as its holes', whose masses depend strongly on the functional and the U, and whose real carriers often hop as small polarons."}}, "run_times": {"this_property": ["r²SCAN+U single point with band energies, 5 runs (30 atoms, 96 k-points, spin-polarised): from 95 s (bands at 39 k-points) to 11 min (bands at 320 k-points) on 16 vCPUs (Intel Xeon), summing to 31 min.", "BoltzTraP2, band interpolation and Boltzmann transport (30 atoms, 17 bands, 504 irreducible k-points): 7 s on 4 vCPUs (Intel Xeon).", "Together these used 8.3 vCPU-hours."]}}